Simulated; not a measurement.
{"formula": "Ta3NbTe8", "space_group": "R-3m", "property": "one free layer's structure and bands, and the energy to peel it off the crystal", "method": {"name": "r²SCAN+rVV10", "program": "dft", "known_error": "Layers with moments or a Hubbard U are all but untested against measurement, and in our tests of r²SCAN+rVV10 on others its exfoliation energies lay within the wide scatter of measurements for three crystals and 35% under the one measurement for a fourth, and of gapless layers only graphene has been compared, whose work function it put 0.3 eV too low."}, "notes": ["The layer's values leave out spin–orbit coupling.", "The free layer keeps the order of spins that it has within the crystal, and no other was tried.", "r²SCAN can give a metal moments that the real one lacks, so the layer's may be false, and so may the bands that it has with them.", "The shortest contact between the crystal's layers is Te–Te.", "The layer was relaxed with about 14 Å of vacuum between its images, keeping its symmetry, and wasn't tested for distortions or unstable vibrations. Its cell is converged to about 0.3% by its stress, with any steps made between relaxations in fixed cells.", "The space group and the ground state are the bulk crystal's, as are the sizes of the errors in the later notes, though their warnings about the method hold for the layer too."], "caution": "Some of these results are doubtful; see the notes after them.", "values": {"exfoliation_energy_meV_per_Å2": 23.4, "exfoliation_energy_meV_per_atom": 92, "exfoliation_energy_from_a_better_stacking_meV_per_Å2": 24.1, "layer_band_gap_eV": 0.0, "layer_states_at_fermi_level_per_eV_per_atom": 0.59, "layer_work_function_eV": 4.58, "layer_magnetic_order": "antiferromagnetic", "layer_thickness_between_outermost_nuclei_Å": 3.62, "layer_strain_when_freed_percent": {"least": 0.1, "greatest": 0.4}, "layer_spacing_in_the_crystal_Å": 7.04, "shortest_contact_between_layers_Å": 4.02}, "structure": {"free_layer": {"layer_group_in_its_standard_setting": "c2/m11", "cell": {"a": 7.401, "b": 12.775, "gamma": 90.0}, "columns": ["element", "x", "y", "height_Å", "moment_within_its_sphere_μB"], "atoms": [["Ta", 0.0, 0.0, 0.0, 0.01], ["Ta", 0.25, 0.25, 0.0, 0.0], ["Ta", 0.25, 0.75, 0.0, 0.0], ["Ta", 0.5, 0.5, 0.0, -0.01], ["Ta", 0.75, 0.25, 0.0, 0.0], ["Ta", 0.75, 0.75, 0.0, 0.0], ["Nb", 0.0, 0.5, 0.0, -0.62], ["Nb", 0.5, 0.0, 0.0, 0.62], ["Te", 0.0, 0.6677, -1.808, 0.0], ["Te", 0.5, 0.1677, -1.808, 0.0], ["Te", 0.2487, 0.9164, -1.807, -0.01], ["Te", 0.2513, 0.4164, -1.807, 0.01], ["Te", 0.7487, 0.4164, -1.807, 0.01], ["Te", 0.7513, 0.9164, -1.807, -0.01], ["Te", 0.0, 0.1668, -1.8, 0.0], ["Te", 0.5, 0.6668, -1.8, 0.0], ["Te", 0.0, 0.8332, 1.8, 0.0], ["Te", 0.5, 0.3332, 1.8, 0.0], ["Te", 0.2487, 0.0836, 1.807, -0.01], ["Te", 0.2513, 0.5836, 1.807, 0.01], ["Te", 0.7487, 0.5836, 1.807, 0.01], ["Te", 0.7513, 0.0836, 1.807, -0.01], ["Te", 0.0, 0.3323, 1.808, 0.0], ["Te", 0.5, 0.8323, 1.808, 0.0]], "relaxed_in": "r²SCAN+rVV10"}, "bulk_crystal": {"cell": {"a": 7.37, "c": 21.108}, "sites": [["Ta", "9d", 0.5, 0, 0.5], ["Nb", "3b", 0, 0, 0.5], ["Te", "6c", 0, 0, 0.2522], ["Te", "18h", 0.166, 0.834, 0.0809]], "relaxed_in": "r²SCAN+rVV10", "starting_structure": "a calculated one from the Alexandria database"}}, "ground_state": {"method": "r²SCAN+rVV10", "program": "dft", "energy_above_hull_meV_per_atom": 40, "magnetic_order": "antiferromagnetic", "kind_of_order_is_decided_in_this_method": false}, "notes_on_the_results": {"notes": ["By an estimate from runs of rigid layers, the crystal would gain 0.7 meV/Å² by sliding its layers to another stacking.", "The cell given is the layer's magnetic one, with 2 times the area of its chemical cell.", "The remaining notes are on the crystal's structure and ground state.", "The magnetic order is undecided, since the lowest states are too close to rank with confidence. Only some starts reach its moments, and DFT often gives such a metal moments that the real one lacks, so this one's may not be real."]}, "run_times": {"this_property": ["r²SCAN+rVV10 single point, 15 runs (24 atoms, spin-polarised): from 49 s (40 k-points, cell with vacuum) to 8.3 min (400 k-points) on 16 vCPUs, summing to 77 min.", "r²SCAN+rVV10 relaxation in a fixed cell, 4 runs (24 atoms, 40 k-points, spin-polarised, cell with vacuum): from 84 s (4 steps) to 8.2 min (5 steps) on 16 vCPUs, summing to 15 min.", "r²SCAN+rVV10 single point with band energies (24 atoms, 40 k-points, bands at 76 k-points, spin-polarised, cell with vacuum): 7.1 min on 16 vCPUs (Intel Xeon).", "Together these used 26 vCPU-hours."]}}